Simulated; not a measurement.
{"formula": "Hf2NbAg", "space_group": "P4/mmm", "property": "Bader charges", "method": {"name": "r²SCAN, with Bader's analysis of the density", "program": "our DFT code", "known_error": "In our tests on over 100 crystals, our DFT code's and VASP's mean charges of an element differed by 0.01 e in the median, and by about 0.3 e at most, in perchlorates, where our DFT code's match a calculation with all the electrons."}, "notes": ["A Bader charge is not an oxidation state: in a salt it's usually smaller, and in an alloy it also counts how the atoms share the space.", "Our own script averages the atoms' charges, and gives any maximum of the density on a bond between two like atoms of a non-metal or metalloid to those atoms.", "Electrons between the atoms, as in an electride, count as an atom's unless the density has a maximum there.", "The values leave out spin–orbit coupling."], "values": {"mean_charges_e": {"Hf": 0.89, "Nb": -0.6, "Ag": -1.18}, "mean_basin_volumes_Å3": {"Hf": 17.3, "Nb": 21.1, "Ag": 23.3}}, "structure": {"cell": {"a": 3.383, "c": 6.906}, "sites": [["Hf", "2g", 0, 0, 0.2392], ["Nb", "1c", 0.5, 0.5, 0], ["Ag", "1d", 0.5, 0.5, 0.5]], "relaxed_in": "r²SCAN", "starting_structure": "a calculated one from the Alexandria database"}, "ground_state": {"method": "r²SCAN", "program": "our DFT code", "energy_above_hull_meV_per_atom": 89, "magnetic_order": "none"}, "run_times": {"this_property": ["Our DFT code, r²SCAN single point with Bader charges (4 atoms, 2,700 k-points): 19 s on 4 vCPUs (AMD EPYC)."]}}